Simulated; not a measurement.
{"formula": "Ba3Sr2Al5Sn", "space_group": "P-6m2", "property": "relaxed structure and formation energy", "method": {"name": "r²SCAN", "program": "dft", "known_error": "On alloys and other crystals with few anions or none in our tests, it missed measured formation enthalpies by 0.05 eV per atom and volumes by 1.5% on average. Its competing phases and elements may have used any of our builds. Put on one zero, their energies agreed within 0.13 meV per atom in nine of ten, but about one magnetic run in fifty ended in another state."}, "notes": ["A learned potential took the relaxation's first steps, and DFT finished it. No distortion of lower symmetry was looked for, except any that an order of spins or orbitals brings, so the crystal may be unstable against one.", "The values with spin–orbit coupling rest on a further run, with no atom moved. All the others leave it out.", "The hull is built from a list of measured and predicted phases of these elements, in the same method. Most of those were relaxed by a learned potential and then loosely by DFT, which in a few left the potential's cell as it was.", "The states at the Fermi level are averaged over about 0.1 eV.", "A label such as Ba1 counts that element's sites, in the structure's order.", "The formation energy is relative to bcc Ba, fcc Sr (ferromagnetic in r²SCAN, unlike the real metal; the moments lower that metal by about 8 meV per Sr atom), fcc Al and grey Sn.", "Our list of phases has no other structure of this formula, so none was compared.", "r²SCAN puts grey tin, the reference for Sn, about 0.1 eV per atom too far below white tin, the metal (against the real difference in Mehl et al., arXiv:2010.07168). So a metal's formation energy can be about 0.1 eV too high for each Sn atom, as our fit to measured intermetallics also finds, with a wide scatter. That changes its energy above the hull only where elemental Sn is a competing phase."], "values": {"formation_energy_eV_per_atom": -0.427, "energy_above_hull_meV_per_atom": 16, "cohesive_energy_eV_per_atom": 3.24, "band_gap_eV": 0.0, "states_at_fermi_level_per_eV_per_atom": 0.32, "unenhanced_sommerfeld_coefficient_mJ_per_K2_per_mol_of_atoms": 0.74, "density_g_per_cm3": 4.07, "volume_Å3_per_atom": 31.15, "magnetic_order": "none", "formation_energy_with_spin_orbit_eV_per_atom": -0.427, "band_gap_with_spin_orbit_eV": 0.0, "states_at_fermi_level_with_spin_orbit_per_eV_per_atom": 0.32, "dimensions_of_bonding": 3, "is_polar": false, "nearest_neighbours_Å": {"Al–Al": 2.7, "Ba–Sn": 3.45, "Sr–Al": 3.45, "Ba–Al": 3.56}, "neighbours": {"Ba1": "3 Sn at 3.45 Å, 2 Al at 3.56 Å and 6 Ba at 4.09 Å", "Ba2": "6 Al (3 at 3.70 and 3 at 3.71 Å), 3 Sr at 3.74 Å, 4 Ba (3 at 4.09 and 1 at 4.42 Å) and 3 Sn at 4.09 Å", "Sr": "9 Al (3 at 3.45 and 6 at 3.53 Å), 1 Sn at 3.67 Å, 3 Ba at 3.74 Å and 1 Sr at 3.76 Å", "Al1": "3 Al at 2.70 Å, 3 Sr at 3.45 Å and 4 Ba (1 at 3.56 and 3 at 3.70 Å)", "Al2": "6 Al (2 at 2.70, 2 at 2.81 and 2 at 3.16 Å), 4 Sr at 3.53 Å and 2 Ba at 3.71 Å [icosahedron]", "Sn": "9 Ba (3 at 3.45 and 6 at 4.09 Å) and 2 Sr at 3.67 Å"}, "lowest_mixture_of_other_formulas": [{"formula": "Ba4SrAl5Sn", "space_group": "P-6m2", "share_of_atoms": 0.5, "formation_energy_eV_per_atom": -0.446, "structure_is_from": "OQMD"}, {"formula": "Ba2Sr3Al5Sn", "space_group": "P-6m2", "share_of_atoms": 0.5, "formation_energy_eV_per_atom": -0.44, "structure_is_from": "OQMD"}], "energy_above_that_mixture_meV_per_atom": 16}, "structure": {"cell": {"a": 5.971, "c": 11.099}, "sites": [["Ba", "1a", 0, 0, 0], ["Ba", "2h", "1/3", "2/3", 0.199], ["Sr", "2i", "2/3", "1/3", 0.3305], ["Al", "2g", 0, 0, 0.3205], ["Al", "3k", 0.1764, 0.8236, 0.5], ["Sn", "1e", "2/3", "1/3", 0]], "relaxed_in": "r²SCAN", "before_relaxation": {"source": "a calculated one from the Open Quantum Materials Database", "space_group": "P-6m2", "cell": {"a": 6.016, "c": 10.998}, "sites": [["Ba", "1a", 0, 0, 0], ["Ba", "2h", "1/3", "2/3", 0.2002], ["Sr", "2i", "2/3", "1/3", 0.3306], ["Al", "2g", 0, 0, 0.3205], ["Al", "3k", 0.1784, 0.8216, 0.5], ["Sn", "1e", "2/3", "1/3", 0]]}}, "notes_on_the_results": {"notes": ["No moments survive from a start with parallel spins."]}, "run_times": {"relaxation_and_ground_state": ["The learned potential PET-MAD, first guess at the structure, which DFT may not use (11 atoms): 13 s on 4 vCPUs (Intel Xeon).", "r²SCAN single point, 4 runs (11 atoms): from 10 s (144 k-points, light settings) to 21 s (32 k-points, spin-polarised) on 4 vCPUs (AMD EPYC), summing to 65 s.", "r²SCAN relaxation (11 atoms, 196 k-points, 4 steps): 12 s on 16 vCPUs (AMD EPYC).", "r²SCAN single point with band energies (11 atoms, 196 k-points, bands at 84 k-points): 16 s on 16 vCPUs (AMD EPYC).", "r²SCAN single point with density of states (11 atoms, 75 k-points, 600-point k-mesh for the density of states): 24 s on 4 vCPUs (AMD EPYC).", "r²SCAN+SOC single point with density of states (11 atoms, 75 k-points, 600-point k-mesh for the density of states): 24 s on 16 vCPUs (AMD EPYC).", "Together these used 21 vCPU-minutes."]}}